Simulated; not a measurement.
{"formula": "Hf3Ni4Bi4", "space_group": "I-42m", "property": "point defect", "of": {"defect": "Hf vacancy", "site": ["Hf", "4d", 0, 0.5, 0.25]}, "method": {"name": "r²SCAN supercell at one k-point, searched from several starting structures in PBEsol, corrected for its size, and set against HSE06's band edges", "program": "VASP 6.6.1, with our DFT code for the band edges and the permittivity, and pydefect 0.10.1 for the correction"}, "notes": ["The remaining notes are on the crystal's structure and ground state.", "Without spin–orbit coupling, the gap in r²SCAN of a compound of Pb, Bi or Po can be far wider than the real one, as it is in PbTe and Bi₂Te₃."], "caution": "Some of these results are doubtful; see the notes after them.", "structure": {"cell": {"a": 6.18, "c": 12.161}, "sites": [["Hf", "2a", 0, 0, 0], ["Hf", "4d", 0, 0.5, 0.25], ["Ni", "8i", 0.2339, 0.2339, 0.1305], ["Bi", "4c", 0, 0.5, 0], ["Bi", "4e", 0, 0, 0.2686]], "relaxed_in": "r²SCAN", "starting_structure": "a calculated one from the Open Quantum Materials Database"}, "values": {"host_band_gap_eV": 0.56, "stable_charges": [0, -1, -3, -4], "further_charges_may_be_stable": true, "transition_levels": [{"charges": "0/-1", "above_valence_band_eV": null, "below_conduction_band_eV": null}, {"charges": "-1/-3", "above_valence_band_eV": 0.33, "below_conduction_band_eV": 0.23}, {"charges": "-3/-4", "above_valence_band_eV": 0.48, "below_conduction_band_eV": 0.08}], "formation_energy_with_fermi_level_at_valence_band_top_eV": {"0": null, "-1": 2.99, "-2": 3.34, "-3": 3.64, "-4": 4.12}, "formation_energy_with_fermi_level_in_mid_gap_eV": 2.71, "growth_for_these_energies": {"favours_the_defect": "most", "chemical_potentials_from_elements_at_0_K_eV": {"Hf": -0.81}, "in_equilibrium_with": ["elemental Bi", "solid HfNi₃ from the Materials Project"]}, "opposite_growth": {"chemical_potentials_from_elements_at_0_K_eV": {"Hf": -0.71}, "in_equilibrium_with": ["solid HfNiBi from Alexandria"], "adds_to_formation_energy_eV": 0.1}, "unpaired_electrons": {"-1": 3, "-3": 1, "-4": 0}}, "ground_state": {"method": "r²SCAN", "program": "our DFT code", "energy_above_hull_meV_per_atom": 0, "magnetic_order": "none"}, "notes_on_the_results": {"notes": ["Charges from +2 to −4 were calculated, in a supercell of 55 atoms whose images lie 11.5 Å apart. There, at one mean-value k-point, away from Γ, VASP relaxed 20 defect structures with PBEsol, and then, with r²SCAN, the best at each charge that the defect held. A relaxation stops, often at its first step in the second functional, once it is predicted to gain under 4 meV more in the first or 8 meV in the second, and that gain is counted. One that runs out of steps may have up to 50 meV left. The size correction (after Kumagai and Oba) uses a static permittivity of 24 to 25 by axis. Of two sites it is on the one that is lowest at a charge of 0, by 0.21 eV in PBEsol. Its other charges were started only there, and on another site its levels may differ.", "Aligned by the mean electrostatic potential, HSE06's valence-band top lies 0.13 eV below r²SCAN's, and its conduction-band bottom 0.07 eV below r²SCAN's, whose gap is 0.49 eV with the supercell's settings. These values leave out spin–orbit coupling, which hardly changes the ground state's gap. Unless it is said below, a deep level stays put while those edges move, so its depth changes by that edge's shift.", "The level (0/−1) isn't given: a further hole may well be held like the one before it, but this method can't show how deeply. The level (−1/−3) takes more than one electron at once, but there the charge −2 lies 0.03 eV higher, so near that a negative U isn't shown. It isn't known whether the defect can turn positive. At a charge of −1 and −3 the hole has a wide orbital made of the band's own states, so that hole's energy is counted from the valence-band top, and moves with it from r²SCAN to HSE06.", "At a charge of −1, with three unpaired electrons and 49% of the atoms' spin on four Ni, its 4 nearest Ni (at first 2.63 Å away) move about 0.1 Å outwards, and its 6 nearest Bi (at first 3.04 to 3.10 Å away) move about 0.1 Å inwards. At a charge of −3, with one unpaired electron and 48% of the atoms' spin on four Ni, its 4 nearest Ni (at first 2.63 Å away) move about 0.15 Å outwards, and its 6 nearest Bi (at first 3.04 to 3.10 Å away) move about 0.15 Å inwards. At a charge of −4, its 4 nearest Ni (at first 2.63 Å away) move about 0.2 Å outwards, and its 6 nearest Bi (at first 3.04 to 3.10 Å away) move about 0.15 Å inwards.", "The following capture's numbers are only for information, and aren't settled, since a carrier has a wide orbital, which so small a cell confines. At a charge of −3 the defect can capture a hole from the valence-band top, which frees 0.30 eV. The atoms then move, by 1.0 amu^½ Å in mass-weighted distance, and give 0.02 eV to phonons, so the emission peaks at 0.28 eV. They relax too little within the cell for the phonons' energy to be told from noise, but by a classical estimate the band is 0.07 eV wide at half its height at 300 K. As it came, that energy is 22 meV, for a Huang–Rhys factor of 0.8, which is only for information. The two states' parabolas cross 1.1 eV up, which is the classical barrier to capture without light. Any error in HSE06's gap passes into these energies. This capture is at the level (−2/−3), 0.30 eV above the valence-band top and 0.26 eV below the conduction-band bottom. That isn't among the levels above, since the state at a charge of −2 misses being stable by 0.03 eV where it comes nearest. In that state, its 4 nearest Ni (at first 2.63 Å away) move about 0.15 Å outwards, and its 6 nearest Bi (at first 3.04 to 3.10 Å away) move about 0.15 Å inwards.", "This method has missed carriers that trap themselves on low-spin Co in its oxides, so it may miss one on Ni here, and a level near a band edge may in truth be deeper. That near the conduction-band bottom, and at so high a charge, (−1/−3) and (−3/−4) may not lie in the gap at all, given the error of the correction for the cell's size.", "These further numbers aren't settled. By r²SCAN's own states, at +2, +1, 0, −1, −2, −3 and −4, (0/−1) lies 0.10 eV inside the valence band. A carrier in a wide orbital is counted from its band edge there, and moves with it from r²SCAN to HSE06. The energy of so spread a hole depends on the cell. At its one k-point, the perfect crystal's highest filled level lies 0.37 eV below the valence-band top.", "These numbers aren't settled, and are only for information. With the Fermi level at the valence-band top, the formation energy came out at 2.98 eV or less at a charge of 0. A bound isn't a run's energy, but that of the next charge with a weakly bound carrier added.", "With the Fermi level at the valence-band top, the formation energy is 3.49 eV at a charge of +2 and 3.21 eV at +1. By these runs those charges are never stable, and in a larger cell the defect may not keep them.", "The size correction reaches 1.7 eV, so the energy at a charge of −4 is less sure. Each charge's spin was chosen at a k-point that splits degenerate levels, and in PBEsol unless another came close there, so a higher one may be the true one."], "on_the_method": {"known_error": "This sort of defect wasn't checked systematically, but donors' levels deeper than 0.1 eV were 0.4 eV from measured ones on average, and anion vacancies' 0.6 eV; formation energies were 0.5 eV off for Schottky and Frenkel pairs, nearly all in halides, and a like calculation of neutral oxygen vacancies was 0.8 eV off."}}, "run_times": {"this_property": ["Our DFT code, r²SCAN single point (11 atoms, 36 k-points): 15 s on 4 vCPUs (Intel Xeon).", "Our DFT code, HSE06 single point with band energies (11 atoms, 75 k-points, bands at 8 k-points): 2.6 min on 16 vCPUs (AMD EPYC).", "Our DFT code, r²SCAN single point with band energies (11 atoms, 75 k-points, bands at 4 k-points): 20 s on 4 vCPUs (Intel Xeon).", "Our DFT code, r²SCAN DFPT Γ-point phonons, permittivity and Born charges with their ground state (11 atoms, 5×5×5 k-mesh, 7×7×7 k-mesh for the density and further k-points of its own for the field's response): 3.6 min on 16 vCPUs (Intel Xeon).", "pydefect, finite-size charge corrections, 25 runs: 1 to 3 s each on 4 vCPUs (AMD EPYC), summing to 58 s.", "Its runs, timed or not, include those on the perfect crystal, and any on an element, but not those behind its hull of competing phases."]}}